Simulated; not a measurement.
{"series": "Co through openings in monolayer 1T-PtS₂", "what_changes": "the opening", "about": "These values are gathered from the members' own records, and the series may have further members that aren't given here. A pair of members is compared in the methods that have both. The methods disagree on it if two put it in opposite orders, each by more than any stated margin, and it's otherwise too close to tell if one is within that margin. Signs are counted likewise. A percentage is null where the mean size is within the margin. Agreement between methods doesn't show that they're right.", "quantities": [{"quantity": "the barrier for one neutral atom to pass through, from where it lands on the upper face (0 where it falls into the opening; a low one can hide a deep trap, as it leaves out the energy to get away), in eV", "methods_and_checks": ["Plane-wave PAW DFT in our DFT code, on a neutral, free-standing sheet. r²SCAN+rVV10 (in TaS₂ and NbS₂, rev-vdW-DF2) relaxed the minima and paths, which the learned potential PET-MAD-S 1.6 proposed, and the other functionals are single points at its structures. The barriers are unchecked, as we found no measured one for a metal's passage through a known opening. Against related measurements, mostly on supported sheets or bulk crystals, r²SCAN+rVV10 missed two of our marks. Taking a top under the free atom's energy plus 0.3 eV as passable, it gave 4 of 5 reported outcomes (3 of them inferred with DFT's help), but not the only one that was blocked, Au at bilayer silica. For K on graphene it gave a binding 46% (0.46 eV) stronger, and a height just over 7% lower, than those on graphite, against marks of 25% and 7%. It met our marks on 6 bond lengths in graphene's holes (1.2% off on average; 4 are EXAFS fits of N-doped carbon powders) and on adatoms' sites and magnetism (5 of 6 right, but not Co's site). The search can miss a lower path or minimum. A second one, with other random starts and twice the effort, moved 5 of 58 random cases' barriers by over 0.1 eV: one down by 0.4 eV (53%), and four up by 8 to 14%. Another learned potential led DFT to a barrier over 0.1 eV lower in 2 of 27 (by 4 to 5%), and to such a deeper minimum in 1 of 28 (by 7% of its binding). Cells about twice as large moved 10 barriers by 0.05 eV on average (1.5% of their mean, but 45% of the smallest), and their binding energies by up to 7%, though the cases that depend most on the k-mesh weren't among them. In 4 cases VASP, on the same structures, differed by up to 0.02 eV in the barrier (at most 8%) and up to 0.13 eV in the binding energy (29% of that one)."], "members": [{"member": "no defect", "note": "From above the atom can stop at a height of 2.5 Å, but a way that never rises more than 0.1 eV above that leads on to a minimum that is 0.80 eV lower, in r²SCAN+rVV10 on the coarser k-mesh. So that minimum is taken as the landing.", "r²SCAN+rVV10": 2.44, "HSE06+rVV10": 2.6, "rev-vdW-DF2": 2.24, "RPBE": 2.51}, {"member": "one S vacancy in the upper face", "note": "In r²SCAN+rVV10 the cell's moment is 1 μB at the upper landing and 3 at the top, so the barrier assumes that the spin changes freely on the way.", "r²SCAN+rVV10": 2.05, "HSE06+rVV10": 2.25, "rev-vdW-DF2": 2.04, "RPBE": 2.09}, {"member": "two S vacancies, one in each face and as close as they can be", "note": "In r²SCAN+rVV10 the cell's moment is 1 μB at the upper landing and 3 at the top, so the barrier assumes that the spin changes freely on the way. ", "r²SCAN+rVV10": 0.68, "HSE06+rVV10": 0.45, "rev-vdW-DF2": 0.81, "RPBE": 0.59}], "agreement": {"margin": 0.1, "all methods": {"on_each_member's_sign": {"agree": 3, "disagree": 0}, "on_each_pair's_order": {"agree": 3, "disagree": 0}}, "HSE06+rVV10 against r²SCAN+rVV10": {"on_each_member's_sign": {"agree": 3, "disagree": 0}, "on_each_pair's_order": {"agree": 3, "disagree": 0}, "mean_difference": 0.0433, "mean_absolute_difference_as_percent_of_the_mean_size": 11.4, "mean_absolute_difference_in_changes_between_members_as_percent_of_their_mean_size": 24.4}, "rev-vdW-DF2 against r²SCAN+rVV10": {"on_each_member's_sign": {"agree": 3, "disagree": 0}, "on_each_pair's_order": {"agree": 3, "disagree": 0}, "mean_difference": -0.0267, "mean_absolute_difference_as_percent_of_the_mean_size": 6.6, "mean_absolute_difference_in_changes_between_members_as_percent_of_their_mean_size": 18.7}, "RPBE against r²SCAN+rVV10": {"on_each_member's_sign": {"agree": 3, "disagree": 0}, "on_each_pair's_order": {"agree": 3, "disagree": 0}, "mean_difference": 0.00667, "mean_absolute_difference_as_percent_of_the_mean_size": 3.9, "mean_absolute_difference_in_changes_between_members_as_percent_of_their_mean_size": 9.1}}}, {"quantity": "the atom's binding energy in the deepest minimum that was found at the opening with the sheet's atoms in their places, from the free atom (positive where it binds), in eV", "methods_and_checks": ["Plane-wave PAW DFT in our DFT code, on a neutral, free-standing sheet. r²SCAN+rVV10 (in TaS₂ and NbS₂, rev-vdW-DF2) relaxed the minima and paths, which the learned potential PET-MAD-S 1.6 proposed, and the other functionals are single points at its structures. The barriers are unchecked, as we found no measured one for a metal's passage through a known opening. Against related measurements, mostly on supported sheets or bulk crystals, r²SCAN+rVV10 missed two of our marks. Taking a top under the free atom's energy plus 0.3 eV as passable, it gave 4 of 5 reported outcomes (3 of them inferred with DFT's help), but not the only one that was blocked, Au at bilayer silica. For K on graphene it gave a binding 46% (0.46 eV) stronger, and a height just over 7% lower, than those on graphite, against marks of 25% and 7%. It met our marks on 6 bond lengths in graphene's holes (1.2% off on average; 4 are EXAFS fits of N-doped carbon powders) and on adatoms' sites and magnetism (5 of 6 right, but not Co's site). The search can miss a lower path or minimum. A second one, with other random starts and twice the effort, moved 5 of 58 random cases' barriers by over 0.1 eV: one down by 0.4 eV (53%), and four up by 8 to 14%. Another learned potential led DFT to a barrier over 0.1 eV lower in 2 of 27 (by 4 to 5%), and to such a deeper minimum in 1 of 28 (by 7% of its binding). Cells about twice as large moved 10 barriers by 0.05 eV on average (1.5% of their mean, but 45% of the smallest), and their binding energies by up to 7%, though the cases that depend most on the k-mesh weren't among them. In 4 cases VASP, on the same structures, differed by up to 0.02 eV in the barrier (at most 8%) and up to 0.13 eV in the binding energy (29% of that one)."], "members": [{"member": "no defect", "r²SCAN+rVV10": 3.22, "HSE06+rVV10": 2.48, "rev-vdW-DF2": 3.13, "RPBE": 2.55}, {"member": "one S vacancy in the upper face", "r²SCAN+rVV10": 4.18, "HSE06+rVV10": 3.66, "rev-vdW-DF2": 4.08, "RPBE": 3.23}, {"member": "two S vacancies, one in each face and as close as they can be", "note": "In r²SCAN+rVV10 a minimum with an atom of the sheet out of its place lies 0.16 eV deeper. ", "r²SCAN+rVV10": 4.22, "HSE06+rVV10": 3.73, "rev-vdW-DF2": 4.07, "RPBE": 3.24}], "agreement": {"margin": 0.1, "all methods": {"on_each_member's_sign": {"agree": 3, "disagree": 0}, "on_each_pair's_order": {"agree": 2, "disagree": 0, "too_close_to_tell": 1}}, "HSE06+rVV10 against r²SCAN+rVV10": {"on_each_member's_sign": {"agree": 3, "disagree": 0}, "on_each_pair's_order": {"agree": 2, "disagree": 0, "too_close_to_tell": 1}, "mean_difference": -0.583, "mean_absolute_difference_as_percent_of_the_mean_size": 15.1, "mean_absolute_difference_in_changes_between_members_as_percent_of_their_mean_size": 25.0}, "rev-vdW-DF2 against r²SCAN+rVV10": {"on_each_member's_sign": {"agree": 3, "disagree": 0}, "on_each_pair's_order": {"agree": 2, "disagree": 0, "too_close_to_tell": 1}, "mean_difference": -0.113, "mean_absolute_difference_as_percent_of_the_mean_size": 2.9, "mean_absolute_difference_in_changes_between_members_as_percent_of_their_mean_size": 6.0}, "RPBE against r²SCAN+rVV10": {"on_each_member's_sign": {"agree": 3, "disagree": 0}, "on_each_pair's_order": {"agree": 2, "disagree": 0, "too_close_to_tell": 1}, "mean_difference": -0.867, "mean_absolute_difference_as_percent_of_the_mean_size": 22.4, "mean_absolute_difference_in_changes_between_members_as_percent_of_their_mean_size": 31.0}}}]}